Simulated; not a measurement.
{"formula": "NaIn5Br6", "space_group": "C2/m", "property": "band gap", "method": {"name": "HSE06, without phonons or spin–orbit coupling, but for the values that name the coupling", "program": "dft", "known_error": "In our tests on 31 oxides and halides of Zn, Cd, Ga, In, Ge, Sn or Sb, HSE06's gap was nearly always narrower than the measured one, by 0.55 eV on average."}, "notes": ["Coordinates of k are in the reciprocal axes of the conventional cell."], "caution": "The crystal's structure or ground state is in some doubt; see the notes after the results.", "structure": {"cell": {"a": 8.271, "b": 11.753, "c": 7.918, "beta": 101.97}, "sites": [["Na", "2a", 0, 0, 0], ["In", "2d", 0, 0.5, 0.5], ["In", "4g", 0, 0.3561, 0], ["In", "4h", 0, 0.1981, 0.5], ["Br", "4i", 0.1916, 0, 0.6933], ["Br", "8j", 0.205, 0.1659, 0.2048]], "relaxed_in": "r²SCAN+rVV10", "starting_structure": "a calculated one from the Alexandria database"}, "values": {"band_gap_eV": 1.52, "gap_type": "indirect", "valence_top_at": "zone-boundary point k = (0.5, 0.5, −0.5)", "conduction_bottom_at": "Γ", "least_direct_gap_eV": 1.63, "least_direct_gap_at": "Γ", "band_gap_with_spin_orbit_eV": 1.5}, "ground_state": {"method": "r²SCAN+rVV10", "program": "dft", "energy_above_hull_meV_per_atom": 50, "band_gap_eV": 1.2, "magnetic_order": "none"}, "notes_on_the_results": {"notes": ["The gap with spin–orbit coupling is HSE06's, less the 0.02 eV that the coupling takes from the gap in r²SCAN on this structure.", "The remaining notes are on the crystal's structure and ground state.", "The crystal's relaxation moved far from the starting structure."]}, "run_times": {"this_property": ["HSE06 single point with band energies (12 atoms, 45 k-points, bands at 6 k-points): 23 s on 16 vCPUs (Intel Xeon).", "r²SCAN single point (12 atoms, 24 k-points): 4 s on 4 vCPUs (AMD EPYC).", "r²SCAN single point (12 atoms, 135 k-points): 11 s on 16 vCPUs (Intel Xeon).", "r²SCAN single point with band energies (12 atoms, 24 k-points, bands at 75 k-points): 7 s on 16 vCPUs (Intel Xeon).", "r²SCAN single point with band energies (12 atoms, 24 k-points, bands at 30 k-points): 7 s on 4 vCPUs (AMD EPYC).", "r²SCAN+SOC single point with band energies (12 atoms, 24 k-points, with a search for the band edges over many further k-points): 15 s on 16 vCPUs (Intel Xeon).", "Together these used 16 vCPU-minutes.", "Of these, the runs added for a study of the band edges with spin–orbit coupling (methods run: r²SCAN, r²SCAN+SOC) used 9.5 vCPU-minutes.", "A calculation may also rest on runs that weren't added for it."]}}